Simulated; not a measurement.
{"formula": "BiHfSe", "space_group": "C2/m", "property": "optical response and colour of a metal", "method": {"name": "r²SCAN+rVV10", "program": "dft", "known_error": "In our tests on 21 metals, its reflectance near 633 nm missed the measured one by 4 percentage points in the median, but by 19 to 28 in copper, TiN and AuAl₂, and in an earlier test by 38 in VN."}, "notes": ["The spectrum is that of independent particles, without local fields or spin–orbit coupling. The free electrons' damping isn't calculated, but taken as 0.1 eV. The transitions between bands are smeared by 0.1 eV, and their lifetimes, which would smooth peaks and dips, are left out.", "A reflectance is a flat surface's at normal incidence, and the colour is that of its mirror reflection in daylight. They and ε are means over polarisations. The film is free-standing and has that mean ε, and the sunlight is AM1.5G. The sphere is far smaller than the wavelength, and a value for a range is a mean over photon energy.", "The lowest plasmon is taken as the first energy at which ε₁ rises through zero with an ε₂ under 2, or under 5 if that zero is sharp. The strongest peak of energy loss can lie far higher. Over 8 eV ε₁ often grazes zero, so the plasmon can be many eV wide, and another zero could have counted. Its energy hasn't been tested against measurement."], "structure": {"cell": {"a": 14.081, "b": 3.565, "c": 6.533, "beta": 108.86}, "sites": [["Bi", "4i", 0.0129, 0, 0.2579], ["Hf", "4i", 0.353, 0, 0.9367], ["Se", "4i", 0.2838, 0, 0.2672]], "relaxed_in": "r²SCAN+rVV10", "starting_structure": "a calculated one from the Alexandria database"}, "values": {"unscreened_plasma_energy_of_free_electrons_eV": 3.76, "least_unscreened_plasma_energy_over_polarisations_eV": 1.89, "polarisation_of_plasmon_and_onset": "in the direction in which the crystal conducts best", "lowest_plasmon_eV": 18.18, "interband_onset_eV": null, "reflectance_percent": {"450 nm": 42, "550 nm": 45, "633 nm": 50, "650 nm": 51}, "permittivity_at_633_nm": {"ε1": -0.99, "ε2": 14}, "interband_ε2": {"0.5 eV": 23, "0.75 eV": 38, "1 eV": 28, "1.25 eV": 23, "1.5 eV": 19, "2 eV": 13, "3 eV": 8.6, "5 eV": 8.2}, "plasmonic_quality_−ε1/ε2_at_633_nm": 0.07, "colour_CIELAB": {"L*": 73, "a*": 1, "b*": 4, "C*": 4}, "sunlight_absorbed_by_an_opaque_piece_percent": 47, "daylight_through_a_10_nm_film_percent": 34, "width_of_hyperbolic_range_eV": 0.39, "absorption_of_a_small_sphere_in_water_um2_per_um3": {"400 to 700 nm": 20, "700 to 1350 nm": 6.4}, "mean_interband_ε2_from_800_to_2500_nm": 27}, "ground_state": {"method": "r²SCAN+rVV10", "program": "dft", "energy_above_hull_meV_per_atom": 82, "magnetic_order": "none"}, "notes_on_the_results": {"notes": ["The free electrons' plasma energy is 3.76 eV (5.0 at 3° from c, 3.8 along b and 1.9 nearly perpendicular to the bc plane). The plasmon is given for light polarised in the direction in which the crystal conducts best. That polarisation's ε₁ first rises through zero at 2.46 eV, but with an ε₂ of 7.7 that is too damped to count as a plasmon. The lowest zero that is sharp, or has little loss, is the plasmon at 18.18 eV.", "Up to 8 eV, the mean ε₂ of the transitions between bands has a local peak of 38 at 0.8 eV. For light polarised in the direction in which the crystal conducts best, the ε₂ of the transitions between bands is already over 1 at 0.3 eV, the lowest energy that is looked at, so no onset is given. A clear window, in which it stays under 1 just above the plasmon, is looked for only where the plasmon lies under 5 eV.", "At 633 nm, by axis, ε is −3.3 + 11i along b, −3.1 + 15i at 17° from c and 3.4 + 16i at 36° from a. Depending on the polarisation, the reflectance runs from 47 to 51%, a contrast of 4 points.", "The absorption of a small sphere of it in water has no strong, clear peak between 0.5 and 5 eV, but rises to 47 μm² per μm³ by 5 eV. The sphere's plasmon needs ε₁ near −3.5 and a small ε₂.", "From 0.41 eV to 0.80 eV the crystal is hyperbolic: ε₁ is negative for one polarisation and positive for another, and in both larger in size than ε₂. The loss matters least at 0.47 eV, where ε is −79 + 52i along c and 18 + 12i perpendicular to the bc plane. Its lower end is set by the positive ε₁, and just beyond it ε is 11 + 12i perpendicular to the bc plane. Its upper end is set by the negative ε₁, and just beyond it ε is −23 + 24i at 5° from c.", "The remaining notes are on the crystal's structure and ground state.", "Spin–orbit coupling takes the ground state's density of states at the Fermi level from 0.26 to 0.32 per eV per atom."]}, "run_times": {"this_property": ["r²SCAN+rVV10 single point with independent-particle optics (6 atoms, 432 k-points, 112 bands, k·p interpolation between the k-points): 3.0 min on 4 vCPUs (Intel Xeon)."]}}